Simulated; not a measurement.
{"formula": "La2AgAu", "space_group": "Pmn2_1", "property": "relaxed structure and formation energy", "method": {"name": "r²SCAN", "program": "our DFT code", "known_error": "On alloys and other crystals with few anions or none in our tests, it missed measured formation enthalpies by 0.05 eV per atom and volumes by 1.5% on average. Its competing phases and elements may have used any of our builds. Put on one zero, their energies agreed within 0.13 meV per atom in nine of ten, but about one magnetic run in fifty ended in another state."}, "notes": ["A learned potential took the relaxation's first steps, and DFT finished it. No distortion of lower symmetry was looked for, except any that an order of spins or orbitals brings, so the crystal may be unstable against one.", "The values with spin–orbit coupling rest on a further run, with no atom moved. All the others leave it out. In our tests on six compounds, our DFT code and VASP differed by 0.01 eV per atom on average in the coupling's effect on the formation energy.", "The hull is built from a list of measured and predicted phases of these elements, in the same method. Most of those were relaxed by a learned potential and then loosely by DFT, which in a few left the potential's cell as it was.", "In our tests the cohesive energies of 22 transition metals missed by 0.4 eV per atom on average, and a compound carries its elements' errors in proportion.", "The states at the Fermi level are averaged over about 0.1 eV.", "A label such as La1 counts that element's sites, in the structure's order.", "The formation energy is relative to double hcp La, fcc Ag and fcc Au."], "caution": "Some of these results are doubtful; see the notes after them.", "structure": {"cell": {"a": 4.919, "b": 7.684, "c": 5.939}, "sites": [["La", "2a", 0, 0.0639, 0], ["La", "2a", 0, 0.5667, 0.2174], ["Ag", "2a", 0, 0.7121, 0.7185], ["Au", "2a", 0, 0.2111, 0.5003]], "relaxed_in": "r²SCAN", "before_relaxation": {"source": "a calculated one from the Open Quantum Materials Database", "space_group": "Pmn2_1", "cell": {"a": 4.881, "b": 7.582, "c": 6.041}, "sites": [["La", "2a", 0, 0.0678, 0], ["La", "2a", 0, 0.5703, 0.2269], ["Ag", "2a", 0, 0.7087, 0.7246], ["Au", "2a", 0, 0.209, 0.5034]]}}, "values": {"formation_energy_eV_per_atom": -0.585, "energy_above_hull_meV_per_atom": 0, "cohesive_energy_eV_per_atom": 4.12, "band_gap_eV": 0.0, "states_at_fermi_level_per_eV_per_atom": 0.62, "unenhanced_sommerfeld_coefficient_mJ_per_K2_per_mol_of_atoms": 1.46, "density_g_per_cm3": 8.62, "volume_Å3_per_atom": 28.06, "magnetic_order": "none", "formation_energy_with_spin_orbit_eV_per_atom": -0.601, "band_gap_with_spin_orbit_eV": 0.0, "states_at_fermi_level_with_spin_orbit_per_eV_per_atom": 0.62, "dimensions_of_bonding": 3, "is_polar": true, "nearest_neighbours_Å": {"Ag–Au": 3.03, "La–Ag": 3.17, "La–Au": 3.18}, "neighbours": {"La1": "4 Au (2 at 3.18 and 2 at 3.24 Å), 3 Ag (1 at 3.18 and 2 at 3.27 Å) and 8 La at 3.98 to 4.11 Å", "La2": "4 Ag (1 at 3.17, 1 at 3.18 and 2 at 3.26 Å), 3 Au (1 at 3.21 and 2 at 3.26 Å) and 8 La at 3.99 to 4.11 Å", "Ag": "2 Au at 3.03 Å and 7 La at 3.17 to 3.27 Å", "Au": "2 Ag at 3.03 Å and 7 La at 3.18 to 3.26 Å"}, "lowest_mixture_of_other_formulas": [{"formula": "La4Ag3Au", "space_group": "Pm", "share_of_atoms": 0.667, "formation_energy_eV_per_atom": -0.427, "structure_is_from": "OQMD"}, {"formula": "LaAu", "space_group": "Cmcm", "share_of_atoms": 0.333, "formation_energy_eV_per_atom": -0.9, "structure_is_from": "the Materials Project"}], "energy_above_that_mixture_meV_per_atom": 0}, "notes_on_the_results": {"notes": ["Another structure of this formula, one from OQMD in space group P2_1/m, lies 1 meV per atom below the crystal, which counts as a tie, and has nearly the same volume.", "No lower state came from starting with parallel or opposed spins."]}, "run_times": {"relaxation_and_ground_state": ["The learned potential PET-MAD, first guess at the structure, which DFT may not use (8 atoms): 14 s on 4 vCPUs (AMD EPYC).", "Our DFT code, r²SCAN single point, 9 runs (8 atoms): from 26 s (144 k-points, light settings) to 2.2 min (144 k-points, spin-polarised, light settings) on 4 vCPUs, summing to 8.8 min.", "Our DFT code, r²SCAN single point, 2 runs (16 atoms, 72 k-points, spin-polarised, light settings): 29 to 33 s each on 16 vCPUs (AMD EPYC).", "Our DFT code, r²SCAN relaxation (8 atoms, 160 k-points, 6 steps): 16 s on 16 vCPUs (AMD EPYC).", "Our DFT code, r²SCAN single point with band energies (8 atoms, 200 k-points, bands at 198 k-points): 13 s on 16 vCPUs (AMD EPYC).", "Our DFT code, r²SCAN single point with density of states (8 atoms, 108 k-points, 864-point k-mesh for the density of states): 19 s on 16 vCPUs (Intel Xeon).", "Our DFT code, r²SCAN+SOC single point with density of states (8 atoms, 108 k-points, 864-point k-mesh for the density of states): 54 s on 16 vCPUs (AMD EPYC).", "Together these used 80 vCPU-minutes."]}}